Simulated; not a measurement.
{"formula": "Si2ON2", "space_group": "Cmc2_1", "property": "point defect", "of": {"defect": "Ru on Si's site"}, "method": {"name": "HSE06 supercell at one k-point, with the atoms relaxed from where r²SCAN left them after a search in PBEsol, and corrected for its size, with r²SCAN's changes of energy in a larger supercell of 160 atoms", "program": "VASP 6.6.1, with our DFT code for the band gap and the permittivities, and pydefect 0.10.1 for the correction", "known_error": "Twelve levels of V to Ni in five semiconductors, none an oxide or halide, lay 0.2 eV too near the valence band on average and up to 0.75; those tests had no larger supercell, no relaxation in the hybrid and no 4d or 5d guest. This method failed a later check on impurities of many sorts, though it would have passed without the cases in Ge. It missed 11 of 52 measured levels, and we allowed at most a fifth. With each missed one put at a band edge, it was off by 17% of the gap on average, and a guess of mid-gap by 24%. That leaves out 54 more, which it hadn't settled or hadn't been run for. Of the 33 in hosts other than Ge it missed 2, and was off by 9%, against that guess's 24%."}, "notes": ["Charges from +4 to −4 were calculated, in a supercell of 80 atoms whose images lie 10.5 Å apart. There, at one mean-value k-point, away from Γ, VASP relaxed 67 defect structures with PBEsol, and then, with r²SCAN, the best at each charge that the defect held. A relaxation stops, often at its first step in the second functional, once it is predicted to gain under 4 meV more in the first or 8 meV in the second, and that gain is counted. One that runs out of steps may have up to 50 meV left. The size correction (after Kumagai and Oba) uses a static permittivity of 5.3 to 6.4 by axis.", "Each charge's spin was chosen at a k-point that splits degenerate levels, and in PBEsol unless another came close there, so a higher one may be the true one. Only the nearest neighbours are listed, so longer bonds may be left out.", "The remaining notes are on the crystal's structure and ground state.", "The gap in r²SCAN is typically 20 to 30% too narrow, by our tests."], "caution": "Some of these results are doubtful; see the notes after them.", "structure": {"cell": {"a": 8.885, "b": 5.501, "c": 4.856}, "sites": [["Si", "8b", 0.1768, 0.1506, 0], ["O", "4a", 0, 0.2108, 0.0513], ["N", "8b", 0.2183, 0.1241, 0.6552]], "relaxed_in": "r²SCAN", "starting_structure": "a measured one from the Crystallography Open Database"}, "values": {"host_band_gap_eV": 6.59, "stable_charges": null, "transition_levels": [{"charges": "+1/0", "above_valence_band_eV": 1.41, "below_conduction_band_eV": 5.18}, {"charges": "0/-1", "above_valence_band_eV": 3.53, "below_conduction_band_eV": 3.06}, {"charges": "-1/-3", "above_valence_band_eV": null, "below_conduction_band_eV": null}, {"charges": "-3/-4", "above_valence_band_eV": 6.32, "below_conduction_band_eV": 0.26}], "capture_of_a_carrier": {"charge_before": -1, "captures": "hole", "zero_phonon_line_eV": 3.53, "relaxation_energy_eV": 1.16, "mean_phonon_energy_meV": 80, "huang_rhys_factor": 14.5, "classical_barrier_to_nonradiative_capture_eV": 1.22, "emission_peak_if_radiative_eV": 2.37, "emission_width_at_300_K_eV": 0.75}}, "ground_state": {"method": "r²SCAN", "program": "our DFT code", "energy_above_hull_meV_per_atom": 0, "magnetic_order": "none"}, "notes_on_the_results": {"notes": ["VASP then relaxed the perfect cell and eight of the defect's structures in HSE06, on the same lattice. The perfect cell's atoms moved by up to 0.03 Å, which gained 0.02 eV, and the defect's structures were given the same moves beforehand. The valence-band top is the perfect cell's highest level, moved by r²SCAN's step from its k-point to the true top. The gap of 6.59 eV is HSE06's by our DFT code on r²SCAN's structure, less the 0.02 eV by which relaxing narrowed it at the cell's k-point.", "At a charge of −2 it was run only without spin, between two states that have spin. So a lower state there may have been missed, and the level that skips it isn't settled.", "With r²SCAN, VASP also relaxed the states that are stable or nearly so in a larger supercell, of 160 atoms whose images lie 13.2 Å apart, and corrected them likewise. That changed their energies by −0.06 eV at +2, −0.03 eV at +1, −0.02 eV at 0, −0.01 eV at −1, −0.01 eV at −2, −0.04 eV at −3 and −0.10 eV at −4. HSE06 wasn't run in that cell, and its energies at those charges are given the same changes.", "As the Fermi level rises through the gap, the defect's charge seems to go from +1 to 0, then −1, then −3, then −4. (+1/0) lies 1.41 eV above the valence-band top and 5.18 eV below the conduction-band bottom. (0/−1) lies 3.53 eV above the valence-band top and 3.06 eV below the conduction-band bottom. (−1/−3) isn't settled, and came out 5.14 eV above the valence-band top and 1.45 eV below the conduction-band bottom. It takes more than one electron at once, but there the charge −2 lies 0.04 eV higher, so near that a negative U isn't shown. (−3/−4) lies 6.32 eV above the valence-band top and 0.26 eV below the conduction-band bottom.", "Counting from the valence-band top, the study from r²SCAN's energies, in HSE06's gap of 6.61 eV on r²SCAN's structure, has (+2/+1) at 0.22 eV; (+1/0) at 1.76 eV; (0/−1) at 3.75 eV; (−1/−2) at 5.09 eV; (−2/−3) at 5.17 eV; (−3/−4) at 6.36 eV.", "At a charge of −3, with one unpaired electron and 88% of the atoms' spin on one Ru, it has 3 N at 2.00 to 2.20 Å, 1 O at 2.16 Å and 1 Si at 2.30 Å, where Si had 1 O at 1.62 Å and 3 N at 1.72 Å, and lies 0.6 Å off the site, and one O atom has moved 1.5 Å away from the defect's site. At a charge of −1, with one unpaired electron and 84% of the atoms' spin on one Ru, it has 1 O at 1.92 Å and 3 N at 1.98 Å, where Si had 1 O at 1.62 Å and 3 N at 1.72 Å, and lies 0.3 Å off the site. At a charge of −4, with two unpaired electrons and 89% of the atoms' spin on one Ru, it has 3 N at 2.06 to 2.24 Å, 1 O at 2.15 Å and 1 Si at 2.23 Å, where Si had 1 O at 1.62 Å and 3 N at 1.72 Å, and lies 0.7 Å off the site, and one O atom has moved 1.5 Å away from the defect's site. At a charge of 0, it has 1 O at 1.81 Å and 3 N at 1.89 to 1.95 Å, where Si had 1 O at 1.62 Å and 3 N at 1.72 Å. At a charge of +1, with one unpaired electron and 65% of the atoms' spin on one Ru, it has 1 O at 1.79 Å and 3 N at 1.87 Å, where Si had 1 O at 1.62 Å and 3 N at 1.72 Å.", "The defect's own relaxation in HSE06 gained 0.09 eV at +4, 0.03 eV at +2, 0.03 eV at +1, 0.03 eV at 0, 0.04 eV at −1, 0.04 eV at −2, 0.02 eV at −3 and 0.02 eV at −4.", "At a charge of −1 the defect can capture a hole from the valence-band top, which frees 3.53 eV. The atoms then move, by 3.5 amu^½ Å in mass-weighted distance, and give 1.16 eV to phonons, so the emission peaks at 2.37 eV. Of that relaxation, 0.29 eV is the correction for the cell's size, mostly for the ions' polarisation beyond it. The motion and its forces are only those within the cell. By the forces that set off that motion, the phonons' mean energy is 80 meV, and so the Huang–Rhys factor is 14. That makes the band 0.72 eV wide at half its height in the cold, and 0.75 eV at 300 K. The two states' parabolas cross 1.2 eV up, which is the classical barrier to capture without light. Any error in HSE06's gap passes into these energies. Stiff modes rule the phonons' mean energy, so the Huang–Rhys factor is a lower bound. This isn't the light of a transition within Ru's own d or f shells, which wasn't calculated. In our one test, HSE06 put the emission of C in GaN 0.6 eV too low.", "Where Ru has a partly filled d or f shell, its levels are less sure, since its starting structures and spins come from semilocal functionals, and a hybrid too can misplace such a shell. That near the conduction-band bottom, and at so high a charge, (−3/−4) may not lie in the gap at all, given the error of the correction for the cell's size.", "In r²SCAN another spin lay about as low at a charge of +2 and −2. The hybrid may not have been run with that spin, so such a charge may be more stable than it seems here.", "In the study in r²SCAN, the last electron at a charge of −4 is bound hardly more deeply, if at all, than one that traps itself in the perfect crystal, which gains perhaps 0.17 eV with its self-interaction avoided. So it may belong or pass to the host, and that charge may not be stable. HSE06 often makes so wide a gap too narrow, by a few tenths of an eV or, in the widest, by over 2 eV, so levels may lie further from one edge or both than is given, and one just inside the true gap may be missed.", "This defect has no settled list of stable charges in HSE06, so the functionals aren't compared on those, or on whether it has donor or acceptor levels. Of the levels that can be compared, (+1/0) differs most: r²SCAN and HSE06 put it 27% and 21% of the way up their gaps, and differ by 6% of the gap. Levels that aren't settled in HSE06 are left out of this comparison, and the functionals may differ more on those. These results aren't independent: the hybrid starts from r²SCAN's structures and spins and tries no other charge, and r²SCAN takes HSE06's band edges. The defect wasn't calculated in DD-RSH-CAM.", "Across a series of dopants on Si's site in this crystal, r²SCAN, HSE06 and DD-RSH-CAM mostly agree on the trend of the levels that all three give as values. Among 9 dopants, 36 pairs of those levels have the same charges and lie at least 5% of the gap apart in some functional, and all three put 34 of these pairs in the same order. That leaves out any level that one of them doesn't settle, on which they may agree less. On whether a dopant can turn positive, negative, both or neither anywhere in the gap, they agree for 6 of the 7 whose stable charges all three give."]}, "run_times": {"this_property": ["Our DFT code, r²SCAN single point (10 atoms, 72 k-points): 4 s on 4 vCPUs (AMD EPYC).", "Our DFT code, HSE06 single point with band energies (10 atoms, 60 k-points, bands at 2 k-points): 28 s on 16 vCPUs (AMD EPYC).", "Our DFT code, r²SCAN single point with band energies (10 atoms, 180 k-points, bands at 4 k-points): 5 s on 4 vCPUs (AMD EPYC).", "Our DFT code, r²SCAN DFPT Γ-point phonons, permittivity and Born charges with their ground state (10 atoms, 72 k-points, further k-points of its own for the field's response): 14 s on 16 vCPUs (AMD EPYC).", "pydefect, finite-size charge corrections, 80 runs: 1 to 3 s each on 4 vCPUs (AMD EPYC), summing to 3.0 min.", "Its runs, timed or not, include those on the perfect crystal, and the semilocal search for the defect's structures."]}}